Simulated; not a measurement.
{"formula": "Mg2PdAu5", "space_group": "Pbam", "property": "Bader charges", "method": {"name": "r²SCAN, with Bader's analysis of the density", "program": "our DFT code", "known_error": "In our tests on over 100 crystals, our DFT code's and VASP's mean charges of an element differed by 0.01 e in the median, and by about 0.3 e at most, in perchlorates, where our DFT code's match a calculation with all the electrons."}, "notes": ["A Bader charge is not an oxidation state: in a salt it's usually smaller, and in an alloy it also counts how the atoms share the space.", "Our own script averages the atoms' charges, and gives any maximum of the density on a bond between two like atoms of a non-metal or metalloid to those atoms.", "Electrons between the atoms, as in an electride, count as an atom's unless the density has a maximum there.", "The values leave out spin–orbit coupling."], "structure": {"cell": {"a": 5.767, "b": 11.459, "c": 4.071}, "sites": [["Mg", "4g", 0.2431, 0.1218, 0], ["Pd", "2b", 0, 0, 0.5], ["Au", "2d", 0, 0.5, 0.5], ["Au", "4g", 0.2473, 0.8764, 0], ["Au", "4h", 0.0013, 0.7506, 0.5]], "relaxed_in": "r²SCAN", "starting_structure": "a calculated one from the Alexandria database"}, "values": {"mean_charges_e": {"Mg": 1.64, "Pd": -0.39, "Au": -0.58}, "mean_basin_volumes_Å3": {"Mg": 5.5, "Pd": 18.3, "Au": 21.0}}, "ground_state": {"method": "r²SCAN", "program": "our DFT code", "energy_above_hull_meV_per_atom": 14, "magnetic_order": "none"}, "run_times": {"this_property": ["Our DFT code, r²SCAN single point with Bader charges (16 atoms, 324 k-points): 27 s on 16 vCPUs (Intel Xeon)."]}}